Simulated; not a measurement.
{"material": "amorphous As₂₉Se₅₃Te₁₈", "family": "selector and phase-change alloys", "design": {"base": "Se", "second": "As", "second_percent": 29, "third": "Te", "third_percent": 18, "fourth": null, "fourth_percent": 0}, "nominal_atomic_percent": {"As": 29.0, "Se": 53.0, "Te": 18.0}, "method": "One cell of this glass, which learned potentials quenched from the melt and DFT then relaxed. One cell's values scatter about the glass's. The melts were cooled under a load, which was chosen to bring six trial glasses near their measured densities. So fast a quench leaves more disorder than a real glass has, and the composition may really crystallise or unmix. VASP then calculated the cells in r²SCAN+rVV10 at one k-point, without spin. A cell counts as relaxed if no force is over 0.15 eV/Å. A learned potential proposes how the ions follow a strain or a field, and directions in which it slides are pinned. That can leave one cell's modulus a fifth too high. The moduli are Voigt's averages, an upper bound. Neighbours are counted within 0.4 Å of the sum of their covalent radii but not across four-membered rings, and their means are over the atoms. The mean bond length averages each kind of bond's median. The formation energy is from the elements' crystals and molecules, whose runs had their own cutoff and k-meshes, with no correction. The electrons' responses are plain r²SCAN's. The spectrum is of independent electrons on a finer mesh, with the empty bands raised by HSE06's shift. Tauc's line is fitted where α is 100,000 to 400,000 per cm. The index is at 1550 nm, from that spectrum alone. The index leaves out the defects' absorption, below the Tauc gap or under 0.25 eV in r²SCAN. A nearly gapless cell's index can be a fifth from the others'.", "check_against_measurements": {"summary": "Against measurements on chalcogenide films and glasses, this method's mean error, and its root-mean-square error in a change, were: density 3% low and 4% (32 cases, and 1 with no value); Young's modulus 14% low and 20% (32 cases); index 7% high and 11% (18 cases); dielectric constant κ 4% high and 24% (8 cases, and 2 with no value); Tauc gap 22% low and 29% (27 cases). Over amorphous materials of all sorts, they were 1% high and 2% for 50 bond lengths, and 1% high and 13% for 53 coordination numbers. Between like materials the Tauc gap did no better than predicting no change. There were too few cases to judge dielectric constant κ. No formation energy or thermal conductivity was compared.", "properties": {"density": {"bar": "met", "least_change_taken_as_resolved": "10%"}, "Young's modulus": {"bar": "missed, with an error in a change of 20%, against a bar of 13% and 44% for predicting no change", "least_change_taken_as_resolved": "22%"}, "refractive index": {"bar": "missed, with an error in a change of 11%, against a bar of 3.5% and 22% for predicting no change", "least_change_taken_as_resolved": "13%"}, "mean bond length": {"bar": "missed, with an error in a change of 2.7% among films, against a bar of 2% and 22% for predicting no change", "least_change_taken_as_resolved": "4%"}, "mean coordination number": {"bar": "missed, with an error in a change of 13% (15% among films), against a bar of 10% and 69% for predicting no change", "least_change_taken_as_resolved": "17%"}}, "failed": {"Tauc gap, between like materials": "an error in a change of 29%, against a bar of 9% and 24% for predicting no change"}}, "atoms_in_the_cell": {"As": 28, "Se": 52, "Te": 18}, "density_g_per_cm3": 4.707, "youngs_modulus_gpa": 14.763, "mean_coordination": 2.306, "mean_bond_length_angstrom": 2.492, "formation_energy_ev_per_atom": 0.026, "bulk_modulus_gpa": 14.057, "shear_modulus_gpa": 5.571, "failures": [], "structure_from_the_learned_potential": {"cubic_cell_side_angstrom": 14.357, "positions_angstrom": {"As": [[12.76, 1.043, 7.085], [10.699, 10.666, 4.686], [11.171, 7.155, 13.088], [2.532, 0.839, 11.296], [14.33, 3.645, 1.274], [2.946, 12.354, 12.749], [1.0, 6.085, 9.198], [3.469, 10.266, 6.506], [0.978, 11.128, 0.529], [10.317, 11.871, 9.932], [0.431, 7.792, 12.931], [8.83, 10.483, 1.34], [3.138, 4.453, 14.192], [7.527, 5.949, 5.646], [0.588, 10.846, 10.693], [7.128, 8.761, 8.467], [13.169, 5.608, 4.341], [9.536, 0.571, 9.61], [1.892, 3.911, 5.605], [10.507, 13.511, 2.548], [9.488, 13.361, 13.374], [7.172, 13.67, 3.556], [1.768, 11.856, 3.924], [6.838, 4.829, 13.931], [11.274, 9.412, 7.846], [0.516, 12.285, 6.09], [5.165, 5.652, 11.144], [0.913, 3.536, 9.232]], "Se": [[5.768, 3.543, 12.187], [0.423, 0.364, 5.937], [9.42, 5.655, 7.058], [13.314, 3.298, 7.007], [0.833, 6.121, 5.658], [9.583, 10.79, 6.864], [5.25, 13.005, 9.085], [3.304, 11.778, 0.72], [0.624, 12.879, 13.216], [3.228, 1.984, 0.026], [13.224, 5.951, 12.953], [8.683, 0.056, 7.442], [13.579, 6.8, 2.27], [1.344, 0.108, 9.325], [8.017, 3.066, 2.953], [13.11, 6.798, 9.29], [6.607, 6.889, 12.648], [7.676, 11.317, 3.322], [9.956, 9.48, 10.055], [11.173, 12.191, 12.166], [2.675, 12.428, 7.224], [2.498, 3.257, 11.106], [1.946, 6.799, 11.355], [7.776, 11.695, 13.92], [11.478, 7.926, 2.211], [9.022, 2.884, 9.575], [1.879, 5.056, 1.781], [9.899, 2.241, 4.127], [6.481, 5.009, 9.191], [13.565, 3.366, 3.552], [5.812, 0.044, 1.688], [9.929, 5.39, 14.166], [8.111, 8.068, 4.734], [0.679, 9.488, 8.587], [1.219, 9.504, 3.465], [11.011, 7.445, 6.321], [14.288, 12.211, 2.442], [12.648, 9.54, 5.46], [2.941, 8.964, 8.465], [11.463, 12.974, 4.688], [5.021, 5.074, 1.176], [4.766, 9.163, 2.731], [2.858, 3.739, 7.775], [12.504, 12.05, 8.863], [4.17, 4.605, 4.916], [5.144, 13.172, 4.794], [13.372, 9.424, 11.86], [11.028, 11.454, 1.365], [2.669, 10.157, 11.783], [12.385, 0.305, 1.522], [5.767, 9.1, 10.377], [4.6, 0.77, 9.963]], "Te": [[6.085, 10.599, 6.836], [11.117, 2.173, 12.446], [11.229, 2.488, 0.815], [7.683, 1.626, 0.87], [13.839, 2.495, 11.967], [5.607, 6.749, 7.525], [9.875, 5.966, 2.379], [9.799, 6.139, 11.03], [6.726, 7.597, 2.598], [9.208, 2.585, 6.756], [6.597, 11.66, 10.89], [4.466, 2.549, 3.451], [1.227, 1.304, 1.463], [5.029, 1.128, 5.788], [13.216, 0.214, 9.948], [2.997, 7.775, 4.064], [11.606, 4.705, 9.478], [7.743, 0.076, 11.636]]}}, "structure_relaxed_by_dft": {"cubic_cell_side_angstrom": 14.421, "positions_angstrom": {"As": [[12.714, 0.913, 7.121], [10.423, 10.885, 4.858], [11.158, 7.394, 13.157], [2.529, 0.82, 11.241], [14.085, 4.446, 1.237], [3.231, 12.521, 13.248], [1.216, 6.222, 9.44], [3.526, 10.548, 6.334], [1.023, 11.302, 0.8], [10.639, 11.956, 10.217], [0.648, 8.121, 13.097], [9.012, 10.222, 1.401], [3.228, 4.454, 14.176], [7.639, 5.93, 5.55], [1.127, 11.023, 10.905], [6.917, 8.948, 8.477], [13.193, 5.334, 4.649], [9.701, 0.558, 9.638], [1.821, 3.837, 5.724], [10.365, 13.568, 2.506], [9.488, 12.99, 13.579], [7.175, 13.57, 3.107], [1.869, 11.856, 4.156], [6.866, 4.814, 13.91], [11.528, 9.624, 7.997], [0.527, 12.315, 6.259], [5.216, 5.446, 11.02], [1.188, 3.675, 9.263]], "Se": [[5.897, 3.426, 12.191], [0.32, 0.312, 5.96], [9.592, 5.378, 6.674], [13.111, 3.174, 7.058], [0.739, 6.022, 5.931], [9.685, 10.915, 7.185], [5.267, 13.176, 9.108], [3.37, 11.864, 1.152], [0.894, 13.082, 13.509], [2.89, 2.125, 0.42], [13.327, 6.422, 13.247], [8.658, 14.362, 7.668], [13.579, 6.956, 2.837], [1.302, 0.385, 9.222], [7.615, 2.958, 2.842], [13.318, 6.771, 9.556], [6.379, 6.843, 12.621], [7.508, 11.167, 3.046], [10.365, 9.544, 10.215], [11.483, 12.33, 12.431], [2.604, 12.412, 7.547], [2.494, 3.275, 11.232], [2.114, 6.859, 11.647], [8.252, 10.898, 13.643], [11.365, 7.749, 2.53], [9.248, 2.886, 9.554], [1.783, 5.629, 1.281], [9.531, 2.215, 4.09], [6.777, 5.104, 9.161], [14.035, 3.395, 3.442], [6.114, 14.089, 1.0], [9.976, 5.519, 14.104], [8.073, 8.108, 4.674], [0.916, 9.524, 8.908], [1.272, 9.505, 3.634], [11.46, 7.886, 6.209], [0.006, 12.396, 2.703], [12.568, 9.78, 5.298], [2.79, 8.736, 7.806], [11.026, 13.208, 4.801], [5.111, 4.832, 1.185], [4.798, 8.887, 2.407], [3.089, 3.852, 7.786], [12.862, 12.154, 9.16], [3.801, 4.314, 4.404], [5.161, 13.149, 4.428], [13.756, 9.697, 11.836], [11.098, 11.421, 1.646], [2.963, 10.263, 12.294], [12.35, 0.321, 1.75], [5.354, 9.421, 10.229], [4.667, 0.827, 10.062]], "Te": [[6.144, 10.742, 6.722], [10.941, 1.924, 12.641], [11.357, 2.506, 0.878], [7.652, 1.7, 0.595], [13.225, 3.18, 11.668], [5.671, 6.738, 7.544], [9.986, 5.651, 2.362], [9.84, 6.161, 11.13], [6.759, 7.311, 2.588], [9.009, 2.575, 6.636], [6.534, 11.673, 10.835], [3.839, 1.882, 3.747], [0.359, 2.086, 0.076], [5.32, 0.796, 5.872], [13.275, 0.25, 9.98], [3.145, 7.911, 4.152], [11.701, 4.682, 9.58], [8.031, 14.397, 11.863]]}}, "run_times": ["melt and quench on a learned NEP in LAMMPS, and an anneal on PET-MAD-S 1.6, 6 runs (98 to 102 atoms): 1,160 to 1,235 s each on 4 vCPUs (AMD EPYC).", "r²SCAN+rVV10 relaxation in VASP, 6 runs (98 to 102 atoms): 1,445 to 2,760 s each on 16 vCPUs (AMD EPYC, Intel Xeon).", "r²SCAN response to a field in VASP, 3 runs (98 to 102 atoms): 1,243 to 1,997 s each on 16 vCPUs (Intel Xeon).", "r²SCAN+rVV10 force constants in VASP, 3 runs (98 to 102 atoms): 522 to 810 s each on 16 vCPUs (AMD EPYC, Intel Xeon).", "r²SCAN+rVV10 elastic constants in VASP, with no result: 854 s on 16 vCPUs (Intel Xeon).", "HSE06 levels in VASP, 4 runs (98 to 102 atoms): 160 to 257 s each on 16 vCPUs (AMD EPYC, Intel Xeon).", "r²SCAN optical spectrum in VASP, 4 runs (98 to 102 atoms): 516 to 739 s each on 16 vCPUs (AMD EPYC, Intel Xeon).", "r²SCAN+rVV10 elastic constants in VASP, 5 runs (98 to 102 atoms): 639 to 1,255 s each on 16 vCPUs (AMD EPYC, Intel Xeon).", "r²SCAN response to a field in VASP, with no result: 102 s on 16 vCPUs (Intel Xeon)."]}